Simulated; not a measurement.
{"material": "amorphous SiO₂/largely crystalline HfO₂ with an oxide layer of 75% Dy and 25% Ge", "family": "dipole layers between amorphous silica and largely crystalline hafnia", "design": {"dopant": "Ge", "codopant": "Dy", "share": 75}, "added_cations_1e14_per_cm2": {"Dy": 5.44, "Ge": 1.81}, "method": "Learned potentials made this structure. NEP89 quenched the two films, and PET-MAD relaxed them, and then, with every mass set to 25 u, melted the middle of the stack at 5000 K, held it at 3200 K for 4.5 ps, cooled it to 1400 K in 9 ps and then to 100 K, and relaxed it. r²SCAN in our DFT code at 500 eV (PAW, Γ point, dipole correction) then relaxed it for up to 12 steps, towards 0.12 eV/Å. Atoms tagged 0 stayed where the potentials put them, and those tagged 2 moved as one body. The undoped stacks' and crystalline oxides' values were calculated beforehand in our DFT code, with the same PAW files. A threshold shift is the vacuum step of a blank, which is the same stack with a layer of HfO₂, less this stack's. The learned potential is poor for open 4f shells, so it melted Y in place of Dy, and only the DFT relaxation tells the two apart. There Dy is trivalent, with its 4f electrons held in the core, so their levels are left out of the gap.", "check_against_measurements": "This method missed its check: for six elements, differences between mean shifts were 0.32 V off, where 0.25 was allowed and predicting no change gives 0.44. That supports a large change's direction, and not its size. The other quantities are unchecked. Measured with Dy alone, in other stacks: about −0.25 V from a 1 nm cap, of which an unknown share reached the interface (Van Elshocht et al., Journal of Vacuum Science and Technology B 27, 209, 2009). No measured shift was compared for Ge.", "limits": "There is no silicon channel, gate metal or fixed charge, and the layer was put at the interface by hand. The potentials have no explicit long-range electrostatics. PET-MAD's energies favour large dipoles more than r²SCAN's do, so it probably exaggerates differences between layers. The slab's free faces can set its gap. The melt's height is fixed by an assumed volume for each oxide, which the added thickness mostly repeats.", "note": "This is one small glass. Its step scatters from glass to glass by 0.6 to 1.2 V, depending on the layer, so only the mean of many is a prediction. A state's shares are as our DFT code divides it among the atoms, and another division would give other shares.", "caution": "Some of these results are doubtful; see the notes after them.", "zero_of_the_shifts": "The blank only adds HfO₂ to HfO₂, which should shift nothing, yet its vacuum step lies 0.26 ± 0.05 V from that of the stack with no layer, for an unknown cause. So the zero of these shifts is unsure by about that much, and those from the blank were mostly more negative than the measured ones.", "threshold_shift_of_all_cells_V": {"mean": -0.312, "standard_error": 0.073, "cells": 125, "mean_from_the_stack_with_no_layer": -0.043}, "r2SCAN": {"vacuum_step_hafnia_less_silica_eV": -0.287, "slab_gap_eV": 4.147, "highest_filled_state_shares": {"O": 0.95, "Si": 0.0, "Hf": 0.04, "Dy": 0.0, "Ge": 0.0}, "lowest_empty_state_shares": {"O": 0.64, "Si": 0.08, "Hf": 0.03, "Dy": 0.19, "Ge": 0.05}, "threshold_shift_V": -0.681, "largest_force_left_eV_per_angstrom": 0.109, "dopants": {"Dy": {"effective_coordination_number": 4.52, "oxygen_bond_angstrom": 2.212, "share_of_its_oxygens_on_Si": 0.24, "share_of_its_oxygens_on_Hf": 0.62}, "Ge": {"effective_coordination_number": 3.89, "oxygen_bond_angstrom": 1.759, "share_of_its_oxygens_on_Si": 0.25, "share_of_its_oxygens_on_Hf": 0.5}}, "Si_O_Si_bridges": 45, "oxygens_on_one_Si": 6, "O_O_bonds": 0}, "structure_from_the_learned_potentials": {"cell_angstrom": [10.5, 10.5, 29.0], "elements": "O O O Si O O Si O O Si Si Si O O Si Si O Si O Si O Si Si Si O O Si O Si O O O Si Si O O Si O O Si O O Si O O O O O O O O O O Si O Si Si O O Si O O O O O O O O Si O O O O Hf Hf O O O O O O O O Hf Hf O O Hf O O O Hf O O O O Hf Hf O O O O Hf O Hf O O O Hf O Hf Hf O O O O O Hf Hf Hf O O O Hf Hf O O Hf O Hf O O O Hf O Hf O O O O Hf O Hf O O O Dy O Dy Dy O Dy O O O O Dy O O Ge O Ge O Dy O", "tags": "011011110011110001000010000011011101011110111101000011001110011110001010212112212221211212111111112222111222212212111221122122111222221121122211111111111111111111111", "positions_angstrom": [[9.99, 1.163, 5.339], [6.726, 1.091, 10.982], [2.201, 0.944, 14.073], [6.334, 0.602, 7.129], [10.23, 8.234, 9.287], [1.906, 6.843, 12.925], [9.132, 3.571, 10.983], [0.469, 9.413, 11.338], [8.33, 4.993, 7.832], [7.31, 4.896, 9.096], [10.437, 1.778, 9.234], [4.22, 8.414, 9.889], [8.264, 9.482, 10.572], [0.011, 3.002, 10.33], [10.016, 8.405, 7.72], [2.273, 7.023, 6.949], [2.165, 5.665, 6.051], [8.165, 6.236, 11.673], [5.89, 4.426, 8.415], [10.462, 2.546, 6.128], [2.137, 4.033, 8.121], [7.879, 7.685, 5.906], [4.246, 3.805, 11.557], [8.198, 4.75, 6.215], [9.816, 9.944, 7.219], [5.176, 10.099, 6.577], [4.969, 8.501, 6.799], [7.59, 0.715, 6.111], [6.881, 2.298, 12.054], [7.354, 6.108, 10.186], [8.616, 7.689, 7.343], [5.842, 3.49, 11.675], [2.82, 6.224, 11.743], [9.638, 8.656, 10.726], [2.608, 6.528, 8.474], [7.933, 3.606, 9.882], [9.007, 10.452, 5.894], [3.523, 2.532, 12.271], [3.808, 4.15, 10.019], [7.688, 0.325, 9.911], [2.534, 0.271, 11.611], [3.49, 7.952, 6.355], [5.286, 9.28, 12.676], [9.24, 7.468, 11.688], [9.005, 1.16, 9.568], [6.788, 9.376, 13.291], [8.546, 9.016, 5.142], [8.488, 2.614, 12.153], [6.987, 0.029, 8.494], [0.841, 7.789, 6.998], [8.214, 6.169, 5.372], [1.482, 3.083, 5.768], [3.794, 7.106, 10.773], [3.232, 1.042, 12.806], [6.249, 7.796, 6.061], [5.566, 3.624, 7.016], [2.601, 5.065, 9.301], [7.219, 6.326, 12.932], [1.106, 0.693, 9.456], [2.477, 4.132, 6.536], [10.492, 2.224, 7.711], [9.262, 5.014, 11.638], [5.138, 9.208, 11.008], [2.782, 9.192, 9.623], [3.8, 5.099, 12.423], [5.664, 2.043, 7.329], [4.088, 3.887, 6.388], [4.992, 8.235, 8.388], [1.709, 10.086, 10.45], [6.736, 4.058, 5.968], [1.799, 5.499, 10.655], [9.41, 3.754, 5.785], [3.643, 0.468, 21.844], [9.186, 0.414, 19.751], [2.23, 5.724, 22.329], [0.226, 3.997, 18.238], [10.307, 9.178, 19.942], [8.851, 2.226, 23.808], [8.853, 9.222, 23.81], [5.07, 8.984, 19.41], [1.115, 0.475, 22.044], [6.366, 3.976, 22.044], [0.793, 9.225, 23.856], [4.1, 4.738, 16.346], [10.147, 0.474, 23.436], [7.916, 3.822, 18.196], [0.216, 7.158, 14.909], [2.231, 9.224, 22.329], [2.558, 9.226, 20.162], [8.852, 5.726, 23.811], [5.284, 3.777, 17.94], [9.188, 3.974, 19.75], [7.718, 2.158, 20.166], [7.883, 0.45, 18.143], [7.804, 5.701, 20.203], [6.694, 9.04, 16.124], [3.814, 7.418, 19.789], [4.067, 0.369, 19.694], [8.894, 7.469, 21.851], [3.601, 9.222, 23.802], [8.895, 0.47, 21.853], [0.792, 2.225, 23.857], [1.228, 5.784, 18.583], [1.802, 9.51, 16.32], [6.61, 2.182, 18.388], [6.367, 0.477, 22.043], [3.641, 3.972, 21.846], [1.113, 3.974, 22.041], [4.894, 7.474, 23.431], [2.463, 5.688, 20.226], [7.483, 9.225, 22.336], [2.229, 2.225, 22.328], [7.748, 9.269, 20.153], [6.04, 2.225, 23.857], [2.588, 7.424, 18.25], [10.286, 5.756, 20.0], [10.238, 2.202, 19.997], [4.894, 0.473, 23.429], [10.147, 3.974, 23.435], [1.182, 2.175, 18.518], [2.498, 2.406, 20.098], [1.116, 7.474, 22.043], [6.368, 7.476, 22.046], [3.962, 3.947, 19.685], [4.894, 3.974, 23.43], [6.041, 5.724, 23.858], [5.211, 6.364, 16.673], [6.693, 9.323, 18.139], [5.26, 0.517, 17.906], [7.481, 2.226, 22.336], [3.599, 2.222, 23.799], [3.601, 5.726, 23.8], [0.794, 5.723, 23.855], [10.146, 7.474, 23.435], [4.985, 5.776, 19.722], [9.11, 7.492, 19.719], [3.643, 7.47, 21.844], [9.796, 0.255, 14.648], [7.719, 7.551, 18.208], [8.892, 3.973, 21.853], [7.482, 5.725, 22.337], [6.041, 9.227, 23.857], [1.272, 9.166, 18.381], [2.834, 4.397, 18.015], [0.123, 0.449, 18.22], [2.664, 0.518, 18.323], [7.616, 0.096, 14.901], [5.92, 4.609, 15.034], [0.494, 2.241, 14.74], [6.141, 7.15, 14.635], [4.596, 8.056, 13.473], [3.281, 0.732, 16.238], [2.618, 5.594, 15.402], [6.975, 1.975, 16.158], [6.567, 1.903, 13.621], [5.066, 2.167, 19.873], [0.828, 9.143, 14.476], [4.539, 0.186, 13.212], [4.286, 2.662, 15.487], [1.23, 5.866, 14.347], [0.073, 7.457, 18.138], [5.988, 2.883, 15.039], [0.593, 4.27, 14.088], [6.64, 5.622, 18.285], [1.622, 2.151, 16.497]]}, "structure_after_r2SCAN": {"cell_angstrom": [10.5, 10.5, 29.0], "elements": "O O O Si O O Si O O Si Si Si O O Si Si O Si O Si O Si Si Si O O Si O Si O O O Si Si O O Si O O Si O O Si O O O O O O O O O O Si O Si Si O O Si O O O O O O O O Si O O O O Hf Hf O O O O O O O O Hf Hf O O Hf O O O Hf O O O O Hf Hf O O O O Hf O Hf O O O Hf O Hf Hf O O O O O Hf Hf Hf O O O Hf Hf O O Hf O Hf O O O Hf O Hf O O O O Hf O Hf O O O Dy O Dy Dy O Dy O O O O Dy O O Ge O Ge O Dy O", "tags": "011011110011110001000010000011011101011110111101000011001110011110001010212112212221211212111111112222111222212212111221122122111222221121122211111111111111111111111", "positions_angstrom": [[9.99, 1.163, 5.339], [6.699, 1.184, 10.836], [2.015, 0.961, 13.605], [6.334, 0.602, 7.129], [10.251, 8.262, 9.286], [1.892, 6.838, 12.922], [9.202, 3.611, 10.947], [0.576, 9.43, 11.334], [8.33, 4.993, 7.832], [7.31, 4.896, 9.096], [10.433, 1.771, 9.217], [4.174, 8.397, 9.833], [8.346, 9.575, 10.587], [0.073, 2.976, 10.324], [10.016, 8.405, 7.72], [2.273, 7.023, 6.949], [2.165, 5.665, 6.051], [8.231, 6.272, 11.607], [5.89, 4.426, 8.415], [10.462, 2.546, 6.128], [2.137, 4.033, 8.121], [7.879, 7.685, 5.906], [4.32, 3.887, 11.489], [8.198, 4.75, 6.215], [9.816, 9.944, 7.219], [5.176, 10.099, 6.577], [4.969, 8.501, 6.799], [7.59, 0.715, 6.111], [6.905, 2.387, 11.888], [7.397, 6.145, 10.135], [8.616, 7.689, 7.343], [5.928, 3.645, 11.544], [2.81, 6.237, 11.736], [9.693, 8.716, 10.723], [2.608, 6.528, 8.474], [7.982, 3.626, 9.864], [9.007, 10.452, 5.894], [3.666, 2.561, 12.133], [3.847, 4.238, 9.971], [7.702, 0.361, 9.878], [2.745, 0.418, 11.183], [3.49, 7.952, 6.355], [5.221, 9.295, 12.552], [9.292, 7.528, 11.68], [8.975, 1.236, 9.516], [6.737, 9.457, 13.028], [8.546, 9.016, 5.142], [8.517, 2.666, 12.104], [6.987, 0.029, 8.494], [0.841, 7.789, 6.998], [8.214, 6.169, 5.372], [1.482, 3.083, 5.768], [3.778, 7.105, 10.747], [3.217, 1.08, 12.539], [6.249, 7.796, 6.061], [5.566, 3.624, 7.016], [2.593, 5.078, 9.294], [7.279, 6.309, 12.846], [1.012, 0.594, 9.332], [2.477, 4.132, 6.536], [10.492, 2.224, 7.711], [9.353, 5.081, 11.521], [5.046, 9.278, 10.896], [2.712, 9.084, 9.479], [3.807, 5.121, 12.412], [5.664, 2.043, 7.329], [4.088, 3.887, 6.388], [4.992, 8.235, 8.388], [1.747, 10.071, 10.309], [6.736, 4.058, 5.968], [1.792, 5.492, 10.652], [9.41, 3.754, 5.785], [3.759, 0.334, 21.307], [9.288, 0.316, 19.208], [2.346, 5.591, 21.792], [0.269, 3.86, 17.671], [10.388, 9.055, 19.398], [8.967, 2.092, 23.271], [8.969, 9.088, 23.272], [5.129, 8.857, 18.953], [1.231, 0.341, 21.506], [6.482, 3.842, 21.507], [0.91, 9.092, 23.318], [4.008, 4.611, 15.982], [10.263, 0.34, 22.898], [7.97, 3.705, 17.696], [-0.101, 7.03, 14.59], [2.348, 9.091, 21.792], [2.636, 9.108, 19.63], [8.968, 5.592, 23.274], [5.323, 3.667, 17.441], [9.288, 3.864, 19.206], [7.844, 2.006, 19.638], [7.969, 0.325, 17.58], [7.909, 5.569, 19.666], [6.692, 8.885, 15.745], [3.88, 7.276, 19.255], [4.107, 0.273, 19.173], [9.011, 7.335, 21.314], [3.717, 9.089, 23.265], [9.011, 0.336, 21.315], [0.909, 2.092, 23.319], [1.315, 5.654, 17.955], [1.781, 9.367, 15.77], [6.68, 2.059, 17.928], [6.483, 0.343, 21.506], [3.758, 3.838, 21.308], [1.23, 3.841, 21.504], [5.011, 7.341, 22.893], [2.543, 5.568, 19.663], [7.599, 9.092, 21.799], [2.346, 2.092, 21.791], [7.846, 9.158, 19.618], [6.157, 2.091, 23.32], [2.65, 7.325, 17.723], [10.392, 5.633, 19.406], [10.359, 2.098, 19.488], [5.01, 0.34, 22.892], [10.263, 3.84, 22.898], [1.292, 2.077, 18.024], [2.64, 2.176, 19.599], [1.232, 7.34, 21.505], [6.484, 7.342, 21.508], [4.074, 3.806, 19.225], [5.011, 3.841, 22.892], [6.158, 5.59, 23.32], [5.049, 6.267, 16.347], [6.757, 9.198, 17.756], [5.356, 0.396, 17.455], [7.598, 2.092, 21.798], [3.716, 2.089, 23.262], [3.718, 5.592, 23.263], [0.911, 5.59, 23.318], [10.263, 7.34, 22.897], [5.078, 5.637, 19.239], [9.214, 7.347, 19.166], [3.76, 7.337, 21.307], [9.72, 0.126, 14.269], [7.778, 7.41, 17.7], [9.008, 3.839, 21.315], [7.598, 5.592, 21.8], [6.157, 9.093, 23.319], [1.337, 9.042, 17.868], [2.854, 4.084, 17.615], [0.209, 0.354, 17.703], [2.733, 0.37, 17.758], [7.598, 0.049, 14.682], [5.868, 4.574, 14.724], [0.336, 2.133, 14.392], [6.093, 7.098, 14.473], [4.571, 8.026, 13.293], [3.232, 0.566, 15.664], [2.192, 5.491, 15.53], [6.999, 1.966, 15.784], [6.471, 1.856, 13.354], [5.18, 2.054, 19.406], [0.648, 8.945, 14.041], [4.377, 0.13, 13.174], [4.226, 2.601, 15.1], [1.015, 5.766, 14.218], [0.138, 7.344, 17.581], [5.935, 2.854, 14.74], [0.522, 4.179, 13.741], [6.698, 5.49, 17.785], [1.635, 2.014, 16.0]]}, "notes_on_the_results": {"known_limit": "Where our DFT code holds a lanthanide's 4f shell in the core, it uses pslibrary's PAW files with an added f projector. That projector was set by agreement with VASP, so a repeat in VASP isn't wholly independent. "}, "run_times": ["melt and quench of 2 cells with the learned potential PET-MAD, 64 runs (165 atoms): 2,456 to 5,057 s each on 4 vCPUs (AMD EPYC, Intel Xeon).", "r²SCAN relaxation in our DFT code, 128 runs (165 atoms): 150 to 1,393 s each on 16 vCPUs (AMD EPYC, Intel Xeon).", "HSE06 single point in our DFT code, 3 runs (165 atoms): 461 to 1,679 s each on 16 vCPUs (AMD EPYC, Intel Xeon)."]}